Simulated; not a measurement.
{"formula": "BaCuGaGe2", "space_group": "I-4m2", "property": "plasma frequency and Fermi velocity", "method": {"name": "r²SCAN", "program": "The DFT code and BoltzTraP2 26.3.1", "known_error": "In our tests on 28 metals, its plasma frequencies missed the measured ones by 13% in the median and were mostly too high, most of all in the magnets Fe and FeSn, at 1.7 and 2.6 times the measured."}, "notes": ["BoltzTraP2 interpolated the bands from 1224 irreducible k-points. The sums over the Fermi surface are at 300 K, without spin–orbit coupling. The plasma frequency is Drude's, unscreened. All electrons are taken to have one mean free path λ, which isn't calculated. Correlations that make electrons heavier are left out."], "values": {"plasma_frequency_eV": 3.0, "rms_fermi_velocity_1e5_m_per_s": 6.28, "resistivity_times_mean_free_path_1e-16_ohm_m2": 36.8, "lowest_plasma_frequency_eV": 2.64, "highest_plasma_frequency_eV": 3.17, "resistivity_times_mean_free_path_along_best_axis_1e-16_ohm_m2": 34.0, "resistivity_times_mean_free_path_along_worst_axis_1e-16_ohm_m2": 44.1}, "structure": {"cell": {"a": 4.503, "c": 10.422}, "sites": [["Ba", "2a", 0, 0, 0], ["Cu", "2c", 0, 0.5, 0.25], ["Ga", "2d", 0, 0.5, 0.75], ["Ge", "4e", 0, 0, 0.3748]], "relaxed_in": "r²SCAN", "starting_structure": "a calculated one from the Alexandria database"}, "ground_state": {"method": "r²SCAN", "program": "dft", "energy_above_hull_meV_per_atom": 65, "magnetic_order": "none"}, "notes_on_the_results": {"notes": ["The plasma frequency is 3.17 eV in the ab plane and 2.64 along c, with a root mean square of 3.00. On their own k-mesh, these sums have 0.18 states per eV and atom at the Fermi level.", "The resistivity times λ is 34.0 × 10⁻¹⁶ Ω m² in the ab plane and 44.1 along c, with a harmonic mean of 36.8."]}, "run_times": {"this_property": ["r²SCAN single point with band energies, 5 runs (5 atoms, 400 k-points): from 16 s (bands at 84 k-points) to 40 s (bands at 320 k-points) on 4 vCPUs (AMD EPYC), summing to 2.6 min.", "r²SCAN single point with band energies, 2 runs (5 atoms, 400 k-points): 11 s (bands at 444 k-points) and 18 s (bands at 1,224 k-points) on 16 vCPUs (AMD EPYC).", "BoltzTraP2, band interpolation and Boltzmann transport, 4 runs (5 atoms): from 4 s (3 bands, 84 irreducible k-points) to 14 s (4 bands, 1,224 irreducible k-points) on 4 vCPUs (AMD EPYC), summing to 32 s.", "Together these used 20 vCPU-minutes."]}}